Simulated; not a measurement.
{"formula": "SnTe", "space_group": "Fm-3m", "property": "relaxed structure and ground state", "method": {"name": "B3LYP", "program": "dft", "in_general": "The crystal is relaxed with density functional theory in a plane-wave PAW code, using B3LYP, a hybrid functional that was fitted to molecules, with a fifth of exact exchange, with spin. DFT starts from a learned potential's guess (PET-MAD or PET-OMat) where that lies near the starting structure, and from the starting structure too where the guess goes far. A few collinear magnetic orders are tried wherever a moment survives, and the relaxation keeps the starting symmetry unless such an order lowers it. All this is at 0 K, for perfectly ordered crystals, without zero-point energy, spin–orbit coupling, a Hubbard U or long-range dispersion forces. Here r²SCAN relaxes each crystal first and searches its magnetic orders. B3LYP then relaxes it again on a coarser k-mesh, and its energy is corrected to the usual mesh by the change that r²SCAN shows between the two. In HSE06, where we tested it, that leaves an error of about 2 meV per atom in an insulator, and up to 20 in a metal. Where both functionals give a crystal no moments and a gap of over 0.15 eV, and r²SCAN shows that the coarser mesh displaces its structure, that is corrected in the same way.", "caveats": ["Spin–orbit coupling, which is left out, may narrow this gap. In our tests on 257 tellurides, pooled over methods from PBE and r²SCAN to hybrids and G₀W₀, it took 0.2 eV off the gap in the median, and up to 0.6."]}, "structure": {"cell": {"a": 6.532}, "sites": [["Sn", "4a", 0, 0, 0], ["Te", "4b", 0.5, 0.5, 0.5]], "relaxed_in": "B3LYP", "starting_structure": "a measured one from the Crystallography Open Database", "before_relaxation": {"space_group": "Fm-3m", "cell": {"a": 6.32}, "sites": [["Sn", "4a", 0, 0, 0], ["Te", "4b", 0.5, 0.5, 0.5]]}}, "values": {"volume_Å3_per_atom": 34.84, "density_g_per_cm3": 5.87, "formation_energy_eV_per_atom": -0.227, "band_gap_eV": 0.98, "least_direct_gap_eV": 0.98, "magnetic_order": "none"}, "measured": ["Measured at an unlisted temperature: a = 6.320 Å (Russian Journal of Inorganic Chemistry 31, 729, 1986; COD 4031692). The relaxed volume is 10.4% larger."], "notes_on_the_results": {"notes": ["Relaxed SnTe: space group Fm-3m, 2 atoms in the primitive cell, 34.84 Å³ per atom, 5.87 g/cm³", "Neighbours: Sn has 6 Te at 3.27 Å [SnTe₆ octahedron]. Te has 6 Sn at 3.27 Å.", "Formation energy: −0.227 eV per atom, from grey Sn (space group Fd-3m) and trigonal Te (space group P3_121).", "Magnetism: no moments.", "r²SCAN had relaxed the crystal to 32.30 Å³ per atom.", "Band gap (B3LYP): 0.98 eV, direct, at L. Spin–orbit coupling, which is left out, may narrow this gap. In our tests on 257 tellurides, pooled over methods from PBE and r²SCAN to hybrids and G₀W₀, it took 0.2 eV off the gap in the median, and up to 0.6. On this structure r²SCAN's gap is 0.35 eV, and direct."]}, "run_times": {"this_calculation": ["r²SCAN single point, 4 runs (2 atoms): from 2 s (5×5×5 k-mesh, spin-polarised) to 7 s (8×8×8 k-mesh) on 4 vCPUs (Intel Xeon), summing to 13 s.", "r²SCAN relaxation (2 atoms, 7×7×7 k-mesh, 4 steps): 4 s on 4 vCPUs (Intel Xeon).", "B3LYP relaxation (2 atoms, 5×5×5 k-mesh, 4 steps): 62 s on 16 vCPUs (Intel Xeon).", "r²SCAN single point with band energies, 3 runs (2 atoms, 7×7×7 k-mesh): from 1 s (bands at 14 k-points) to 7 s (bands at 72 k-points) on 4 vCPUs (Intel Xeon), summing to 10 s.", "B3LYP single point (2 atoms, 6×6×6 k-mesh): 4 s on 16 vCPUs (Intel Xeon).", "B3LYP single point with band energies (2 atoms, 6×6×6 k-mesh, bands at 1 k-point): 6 s on 16 vCPUs (Intel Xeon).", "Together these used 21 vCPU-minutes."]}}